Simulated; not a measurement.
{"property": "adsorption energy", "adsorbate": "O2", "adsorbate_name": "oxygen", "adsorbate_formula": "O2", "surface": "a free monolayer of MoSe₂", "series": ["Adsorption of oxidants on a free monolayer of MoSe₂, changing the oxidant", "Adsorption of O2 on layered materials, changing the material"], "definition": "The energy of the slab with one adsorbate, less those of the relaxed clean slab and the free adsorbate, so that a negative one means binding. It has no zero-point, thermal or spin–orbit term.", "method": "Plane-wave PAW DFT, with a dipole correction and Gaussian smearing of 0.01 eV, extrapolated to none. r²SCAN+rVV10 relaxed the slabs at a cutoff of 570 eV with a shifted 2×2 mesh. rev-vdW-DF2, RPBE-D3, HSE06-D3 and ωB97M-V are self-consistent single points on those structures, at 510 eV (570 for ωB97M-V). D3 is the dftd3 library's, with zero damping for RPBE and Becke–Johnson damping for HSE06. The free adsorbate is in a box, at Γ. The DFT code's cutoffs are the middle of a smooth edge, and its single points have its search for lower electronic states. Its runs with the adsorbate are spin-polarised, with a free moment.", "slab": "The sheet has the bulk crystal's lattice, and one atom is held so that it can't drift. Its cell has 32 Se and 16 Mo, and one adsorbate on one side, which is 0.66 per nm².", "search": "The learned potential PET-MAD with D3 proposed poses from 80 starts and 24 further moves, and a second search proposed other sites for a product. DFT took a few steps in 27 trials, starting with 0 or 2 unpaired electrons, and went on to relax 7. The search was for the whole molecule, and didn't look for its reactions, whose products may lie much lower. Starts were put in contact, so a barrier may lie between the gas and a structure here.", "known_errors": "Against 9 measured energies of hydrocarbons, N₂ and CO on graphite or graphene, r²SCAN+rVV10 passed our check. It missed them by 0.01 eV on average (3% of their mean), and changes between like cases by 0.02 eV (7%). The other methods' errors in the energies were 6% in rev-vdW-DF2 and 6% in RPBE-D3. None of those adsorbates was a radical or a reactive fragment, so this case counts as unchecked. In 76 adsorptions of molecules on silicon and, less often, its oxide and nitride, mostly weak ones, the mean differences from our values corrected to CCSD(T) were 8% (0.05 eV) for r²SCAN+rVV10, 10% for rev-vdW-DF2, 12% for ωB97M-V, 15% for RPBE-D3 and 17% for HSE06-D3. In 70 random cases, two searches that were at least as thorough as this one differed by over 0.05 eV in five (by up to 1.2 eV, or about 50%), and in a sixth only one of them found a minimum with the molecule whole. So a lower structure is missed in a few per cent or more. In 25 cases, 1.3 to 2 times the area moved the energy by 0.02 eV on average (1%), and 0.19 at most. In 27 cases on nine crystalline faces, a slab half as thick again moved it by 0.01 eV on average (1%) and 0.08 at most, but on rutile TiO₂(110) the thickness moved it by up to 0.3 eV (12%).", "adsorption_energy_eV": {"r²SCAN+rVV10": -0.11, "rev-vdW-DF2": -0.09, "RPBE-D3": -0.09, "HSE06-D3": -0.11, "ωB97M-V": -0.11}, "agreement": "The 5 functionals agree on the sign. They span 0.02 eV, or 18% of r²SCAN+rVV10's value.", "lower_product_from_another_start": {"about": "So in r²SCAN+rVV10 the whole adsorbate is at best metastable. The barrier to this wasn't calculated and may be high, and other products may lie lower.", "binding": "It is split into O (bonded to the surface's Mo) and OSe (with Se from the slab, with no bond to the surface). Within the adsorbate 1 O–O bond opened. Within the slab 3 Mo–Se bonds opened.", "energy_from_the_same_zero_eV": {"r²SCAN+rVV10": -1.24, "rev-vdW-DF2": -1.36, "RPBE-D3": -1.16, "HSE06-D3": -0.49, "ωB97M-V": -0.83}}, "in_r²SCAN+rVV10": {"geometry": {"about": "A bond here is a distance within 0.4 Å of the sum of two covalent radii, or 0.3 Å with H.", "binding": "No atom of it is within bonding distance of the surface, and it has no ordinary hydrogen bond.", "pair_that_comes_nearest_to_a_bond_ang": {"adsorbate O to surface Se": 3.59}, "height_of_its_lowest_O_over_the_outermost_Se_ang": 3.13, "its_most_changed_bonds_free_and_adsorbed_ang": {"O–O": [[1.205, 1.206]]}, "largest_move_in_the_slab_but_for_H_ang": {"Se": 0.0}, "shortest_distance_to_its_periodic_images_ang": 12.19}, "parts_of_the_energy_eV": {"straining_the_slab": 0.0, "straining_the_adsorbate": 0.0, "joining_the_two_in_those_shapes": -0.11}, "rVV10's_term_within_the_whole_eV": -0.08, "bader_charges_e": {"net_on_the_adsorbate's_atoms": -0.01}, "dipole_of_the_free_adsorbate_debye": 0.0, "shift_of_the_vacuum_level_on_adsorption_eV": -0.01, "moments_muB": {"free_adsorbate": 2.0, "clean_slab": 0.0, "slab_with_the_adsorbate": 2.0, "of_which_on_the_adsorbate_by_hirshfeld": 1.99}, "vibrations": {"about": "Harmonic and unscaled. The slab is fixed. Modes against the surface are rough, and those under 100 cm⁻¹ aren't listed.", "free_per_cm": [1627], "adsorbed_per_cm": [1619], "change_of_zero_point_energy_on_adsorption_eV": 0.01}, "structure": {"about": "In Å, from the slab's nearest atom, with z along the outward normal.", "cell_ang": [[13.222, 0.0, 0.0], [-6.611, 11.45, 0.0], [0.0, 0.0, 20.0]], "adsorbate": ["O 1.56 1.01 3.13", "O 0.51 1.61 3.17"], "nearest_atoms_of_the_slab": ["Se 0.00 0.00 0.00", "Se 1.66 2.87 0.00", "Se 3.31 0.00 0.00", "Se -1.65 2.86 0.00", "Mo 1.65 0.96 -1.65", "Se 1.65 -2.86 0.00", "Se 4.96 2.87 0.00", "Se -3.30 0.00 0.00", "Se 0.00 5.73 0.00", "Mo -1.65 0.96 -1.66"]}}, "orbital_levels_from_the_vacuum_eV": {"about": "A thin slab's edges differ from a thick crystal's, and may be those of either face. An empty level within 1.2 eV of the vacuum is left out.", "r²SCAN+rVV10": {"clean_slab_over_the_whole_zone": {"highest_filled": -5.58, "lowest_empty": -4.02}, "free_adsorbate": {"highest_filled": -7.38, "lowest_empty": -3.94}, "with_the_adsorbate_on_the_mesh": {"highest_filled": -5.61, "lowest_empty": -4.1, "shares_of_those_on_the_adsorbate": [0.0, 0.93]}}, "HSE06": {"clean_slab_over_the_whole_zone": {"highest_filled": -5.73, "lowest_empty": -3.82}, "free_adsorbate": {"highest_filled": -8.58, "lowest_empty": -3.29}, "with_the_adsorbate_on_the_mesh": {"highest_filled": -5.76, "lowest_empty": -3.75, "shares_of_those_on_the_adsorbate": [0.0, 0.0]}}}, "runs_below": "They are those on the slab with its adsorbate, and any that ran out of memory. The references' had like inputs, and are left out with their warnings. The first steps were stopped after six on purpose, which the DFT code can call a failure.", "run_times": ["search for poses with the learned potential PET-MAD-S 1.6.0 and D3 (50 atoms): 332 s on 16 vCPUs (Intel Xeon).", "r²SCAN+rVV10 first steps from several poses in the DFT code, 7 runs (50 atoms): 611 to 1,607 s each on 8 vCPUs (AMD EPYC, Intel Xeon).", "r²SCAN+rVV10 relaxation, 6 runs (50 atoms): 172 to 599 s each on 8 vCPUs (AMD EPYC, Intel Xeon).", "relaxations with a learned potential, and not DFT (50 atoms): 11 s on one shared H100.", "r²SCAN+rVV10 forces at displaced structures, for vibrations, in the DFT code (50 atoms): 1,398 s on 8 vCPUs (Intel Xeon).", "r²SCAN+rVV10 single point, 2 runs (50 atoms): 693 to 1,563 s each on 8 vCPUs (Intel Xeon).", "rev-vdW-DF2 and RPBE single points, 2 runs (50 atoms): 691 to 1,039 s each on 8 vCPUs (AMD EPYC, Intel Xeon).", "HSE06 single point, 2 runs (50 atoms): 1,821 to 3,429 s each on 16 vCPUs (AMD EPYC, Intel Xeon).", "run in the DFT code that needed more memory, 2 runs: 6,540 to 9,532 s each on 16 vCPUs (AMD EPYC).", "ωB97M-V single point, 2 runs (50 atoms): 6,359 to 15,128 s each on 32 vCPUs (Intel Xeon)."]}